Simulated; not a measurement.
{"formula": "RbNp2Cl6", "space_group": "P-1", "property": "relaxed structure and formation energy", "method": {"name": "r²SCAN+rVV10", "program": "dft", "known_error": "On compounds of Pa to Cm in our tests, with or without rVV10, it missed over 50 measured formation enthalpies by 0.07 to 0.08 eV per atom and 147 volumes by 2.2% on average."}, "notes": ["A learned potential took the relaxation's first steps, and DFT finished it. No distortion of lower symmetry was looked for, except any that an order of spins or orbitals brings, so the crystal may be unstable against one.", "The values with spin–orbit coupling rest on a further run, with no atom moved and the spins started along c. All the others leave it out. With Pa to Cm we haven't tested the coupling's effect on the formation energy against measurement, and it can differ much between functionals and between programs.", "The hull is built from a list of measured and predicted phases of these elements, in the same method. Most of those were relaxed by a learned potential and then loosely by DFT, which in a few left the potential's cell as it was.", "In our tests the cohesive energies of Th to Cm missed by up to 1 eV per atom.", "A label such as Cl1 counts that element's sites, in the structure's order.", "The formation energy is relative to bcc Rb, α-Np and Cl₂ molecules.", "Our list of phases has no other structure of this formula, so none was compared.", "A partly filled 5f shell has several states in r²SCAN, and a calculation can end in one that is up to 0.1 eV per atom above the lowest, with another gap and another ranking of the magnetic orders. An order of the 5f electrons can distort a crystal far more here than it really does: in our tests it strained a cubic one by 3.5%.", "The moments on neptunium are the spins alone, without the orbital moment, which opposes the spin and is usually as large or larger. The real moments on neptunium, and their order, may be quite different, or they may vanish.", "Neptunium has no stable isotope, so this crystal is radioactive.", "Its gap is called direct or indirect in the zone of the magnetic cell, which is twice as large as the crystal's primitive cell and folds its bands. r²SCAN puts the filled 5f levels of neptunium too high and the empty ones too low, so the real gap may be much wider than r²SCAN's, as it was by 1.5 to 2 eV in our tests of three dioxides.", "r²SCAN+rVV10 can choose the wrong magnetic order, or give one to a crystal that really has none."], "caution": "Some of these results are doubtful; see the notes after them.", "values": {"formation_energy_eV_per_atom": -2.317, "energy_above_hull_meV_per_atom": 90, "cohesive_energy_eV_per_atom": 4.38, "band_gap_eV": 1.28, "gap_is_direct": false, "least_direct_gap_eV": 1.3, "density_g_per_cm3": 4.64, "volume_Å3_per_atom": 30.7, "magnetic_order": "antiferromagnetic", "kind_of_order_is_decided_in_this_method": true, "net_moment_μB_per_formula_unit": 0.0, "formation_energy_with_spin_orbit_eV_per_atom": -2.255, "band_gap_with_spin_orbit_eV": 1.3, "dimensions_of_bonding": 3, "is_polar": false, "nearest_neighbours_Å": {"Np–Cl": 2.83, "Rb–Cl": 3.3}, "neighbours": {"Rb": "8 Cl at 3.30 to 3.36 Å [RbCl₈ cube]", "Np": "7 Cl at 2.83 to 2.99 Å and 1 Np at 3.29 Å", "Cl1": "3 Np (1 at 2.84, 1 at 2.90 and 1 at 2.99 Å) and 1 Rb at 3.36 Å", "Cl2": "2 Np at 2.83 and 2.85 Å (71° apart) and 1 Rb at 3.30 Å", "Cl3": "2 Np at 2.83 and 2.84 Å (100° apart) and 2 Rb at 3.33 and 3.34 Å"}, "lowest_mixture_of_other_formulas": [{"formula": "NpCl3", "space_group": "P6_3/m", "share_of_atoms": 0.518, "formation_energy_eV_per_atom": -2.533, "structure_is_from": "the Materials Project"}, {"formula": "Rb2NpCl5", "space_group": "Pnma", "share_of_atoms": 0.444, "formation_energy_eV_per_atom": -2.46, "structure_is_by_analogy": true}, {"formula": "Np", "share_of_atoms": 0.037}], "energy_above_that_mixture_meV_per_atom": 90}, "structure": {"cell": {"a": 5.5, "b": 7.326, "c": 7.371, "alpha": 86.43, "beta": 69.6, "gamma": 83.16}, "sites": [["Rb", "1a", 0, 0, 0], ["Np", "2i", 0.4032, 0.5076, 0.3118], ["Cl", "2i", 0.1044, 0.3598, 0.6871], ["Cl", "2i", 0.2805, 0.7881, 0.5854], ["Cl", "2i", 0.4488, 0.2582, 0.0195]], "relaxed_in": "r²SCAN+rVV10", "before_relaxation": {"source": "a calculated one from the Alexandria database", "space_group": "P-31m", "cell": {"a": 7.257, "c": 7.209}, "sites": [["Rb", "1a", 0, 0, 0], ["Np", "2d", "1/3", "2/3", 0.5], ["Cl", "6k", 0.3702, 0, 0.2822]]}}, "notes_on_the_results": {"notes": ["The crystal's relaxation began in space group P-31m with 9 atoms in the primitive cell, and didn't keep that symmetry.", "Through its 7 Cl, Np shares a face with 1 Np, edges with 2 Np, and corners with 2 Np. That count leaves out Rb.", "Against the structure on which the magnetic orders were first compared, the lowest one's relaxation strains the crystal by up to 26.4% and shifts atoms by up to 1.21 Å.", "The starting structure's symmetry leaves electrons in a partly filled degenerate level, so strains that split it were tried too, and led to this state.", "Spin–orbit coupling, which the search of orders leaves out, splits an f shell's levels by itself, so the real crystal may gain nothing by distorting."]}, "run_times": {"relaxation_and_ground_state": ["The learned potential PET-OMat, first guess at the structure, which DFT may not use (9 atoms): 11 s on 4 vCPUs (AMD EPYC).", "r²SCAN+rVV10 single point, 7 runs (9 atoms, spin-polarised): from 45 s (96 k-points, light settings) to 5.8 min (64 k-points, light settings) on 4 vCPUs (Intel Xeon), summing to 12 min.", "r²SCAN+rVV10 single point, 21 runs (spin-polarised): from 20 s (9 atoms, 80 k-points, light settings) to 15 min (18 atoms, 75 k-points) on 16 vCPUs, summing to 46 min.", "r²SCAN+rVV10 relaxation, 7 runs (spin-polarised): from 69 s (9 atoms, 150 k-points, 11 steps) to 23 min (18 atoms, 32 k-points, 18 steps) on 16 vCPUs, summing to 51 min.", "r²SCAN+rVV10 relaxation (18 atoms, 48 k-points, spin-polarised, 2 steps): 6.5 min on 32 vCPUs (Intel Xeon).", "r²SCAN+rVV10 relaxation, with its SCF unconverged, 2 runs (18 atoms, spin-polarised): 2.0 min (24 k-points) and 2.9 min (48 k-points) on 16 vCPUs.", "r²SCAN+rVV10 single point with band energies, 3 runs (18 atoms, spin-polarised): from 6.4 min (12 k-points, bands at 13 k-points) to 7.8 min (75 k-points, bands at 60 k-points) on 16 vCPUs (Intel Xeon), summing to 22 min.", "r²SCAN+rVV10+SOC single point with band energies (18 atoms, 12 k-points, bands at 13 k-points): 14 min on 16 vCPUs (Intel Xeon).", "Together these used 41 vCPU-hours."]}}